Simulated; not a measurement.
{"material": "amorphous SiO₂/largely crystalline HfO₂ with an oxide layer of 75% Zr and 25% Al", "family": "dipole layers between amorphous silica and largely crystalline hafnia", "design": {"dopant": "Zr", "codopant": "Al", "share": 25}, "added_cations_1e14_per_cm2": {"Al": 1.81, "Zr": 5.44}, "method": "Learned potentials made this structure. NEP89 quenched the two films, and PET-MAD relaxed them, and then, with every mass set to 25 u, melted the middle of the stack at 5000 K, held it at 3200 K for 4.5 ps, cooled it to 1400 K in 9 ps and then to 100 K, and relaxed it. r²SCAN at 500 eV (PAW, Γ point, dipole correction) then relaxed it for up to 12 steps, towards 0.12 eV/Å. Atoms tagged 0 stayed where the potentials put them, and those tagged 2 moved as one body. The undoped stacks' and crystalline oxides' values were calculated beforehand in the DFT code, with the same PAW files. A threshold shift is the vacuum step of a blank, which is the same stack with a layer of HfO₂, less this stack's.", "check_against_measurements": "This method missed its check: for six elements, differences between mean shifts were 0.32 V off, where 0.25 was allowed and predicting no change gives 0.44. That supports a large change's direction, and not its size. The other quantities are unchecked. Measured with Al alone, in other stacks: +40 mV for each 10¹⁴/cm² (Suarez-Segovia et al., IEEE Electron Device Letters), and +0.12 V for 0.56 nm of its oxide (Zheng et al., IEEE Transactions on Electron Devices, 2022). No measured shift was compared for Zr.", "limits": "There is no silicon channel, gate metal or fixed charge, and the layer was put at the interface by hand. The potentials have no explicit long-range electrostatics. PET-MAD's energies favour large dipoles more than r²SCAN's do, so it probably exaggerates differences between layers. The slab's free faces can set its gap. The melt's height is fixed by an assumed volume for each oxide, which the added thickness mostly repeats.", "note": "This is one small glass. Its step scatters from glass to glass by 0.6 to 1.2 V, depending on the layer, so only the mean of many is a prediction. A state's shares are as the DFT code divides it among the atoms, and another division would give other shares.", "zero_of_the_shifts": "The blank only adds HfO₂ to HfO₂, which should shift nothing, yet its vacuum step lies 0.26 ± 0.05 V from that of the stack with no layer, for an unknown cause. So the zero of these shifts is unsure by about that much, and those from the blank were mostly more negative than the measured ones. This layer's mean shift is negative from the blank and positive from the stack with no layer, so the calculation doesn't show which way it moves a threshold.", "threshold_shift_of_all_cells_V": {"mean": -0.049, "standard_error": 0.066, "cells": 128, "mean_from_the_stack_with_no_layer": 0.216}, "r2SCAN": {"vacuum_step_hafnia_less_silica_eV": -1.287, "slab_gap_eV": 4.108, "highest_filled_state_shares": {"O": 0.95, "Si": 0.0, "Hf": 0.04, "Zr": 0.0, "Al": 0.0}, "lowest_empty_state_shares": {"O": 0.36, "Si": 0.0, "Hf": 0.19, "Zr": 0.45, "Al": 0.0}, "threshold_shift_V": 0.491, "largest_force_left_eV_per_angstrom": 0.095, "dopants": {"Al": {"effective_coordination_number": 3.79, "oxygen_bond_angstrom": 1.767, "share_of_its_oxygens_on_Si": 0.57, "share_of_its_oxygens_on_Hf": 0.57}, "Zr": {"effective_coordination_number": 5.57, "oxygen_bond_angstrom": 2.091, "share_of_its_oxygens_on_Si": 0.14, "share_of_its_oxygens_on_Hf": 0.86}}, "Si_O_Si_bridges": 44, "oxygens_on_one_Si": 8, "O_O_bonds": 0}, "structure_from_the_learned_potentials": {"cell_angstrom": [10.5, 10.5, 29.0], "elements": "O Si O O Si O O O Si O O O Si Si O O Si O O Si Si Si O O O O O O O Si Si O O Si O Si Si O Si O O O O O O O Si O O Si O Si O Si O Si O O O Si O O O Si O O Si Si O O O O O O Hf O O Hf O Hf O Hf O O Hf O O O O O O Hf O O Hf Hf O O Hf O Hf O O O O O O Hf Hf Hf O Hf O Hf Hf O Hf O O O O Hf O O O Hf Hf O O Hf O O O Hf O O Hf O O O Hf O O O O Zr Zr O O Zr O Zr O O Zr Al O O O Zr O O O O O Al O", "tags": "11101001111001111000000001101101110011010000100011111010011010010000101122212222121121212211212111112211211111222112112211221221122212111222122111111111111111111111111", "positions_angstrom": [[1.296, 8.049, 9.981], [0.36, 8.755, 11.152], [5.908, 6.078, 9.188], [5.727, 4.44, 7.367], [3.56, 9.787, 14.446], [9.86, 3.636, 5.967], [4.069, 10.345, 7.706], [7.388, 7.848, 10.339], [0.804, 1.182, 11.86], [6.936, 3.882, 9.764], [4.835, 8.877, 14.832], [3.89, 1.062, 5.363], [5.192, 7.603, 6.151], [6.089, 1.021, 10.801], [0.533, 4.222, 12.85], [3.104, 6.036, 9.305], [1.563, 6.529, 9.416], [2.062, 2.992, 5.716], [9.553, 6.292, 6.125], [6.739, 4.906, 8.524], [4.602, 10.347, 6.16], [10.162, 10.208, 6.593], [0.714, 2.523, 7.903], [4.682, 3.587, 5.279], [3.867, 2.398, 7.622], [0.06, 5.115, 16.073], [2.239, 1.837, 12.232], [0.279, 1.008, 5.796], [8.951, 2.393, 9.105], [8.455, 8.608, 9.42], [3.622, 2.554, 6.002], [1.014, 5.597, 10.653], [5.017, 1.785, 11.775], [5.984, 8.334, 11.006], [6.201, 0.14, 6.328], [4.479, 6.776, 8.995], [1.595, 5.169, 12.112], [0.534, 1.56, 10.329], [4.22, 1.172, 8.648], [3.376, 0.848, 10.074], [7.399, 4.626, 5.391], [4.439, 8.884, 5.453], [8.222, 4.952, 7.838], [5.248, 6.187, 5.356], [5.724, 1.337, 9.235], [1.017, 6.368, 7.832], [5.783, 4.693, 5.774], [9.318, 7.638, 8.461], [10.15, 1.782, 12.824], [9.672, 3.357, 12.888], [3.72, 10.41, 12.941], [3.57, 1.059, 11.748], [0.144, 7.749, 12.377], [8.778, 4.847, 6.291], [6.048, 9.951, 11.13], [7.301, 9.563, 6.83], [8.658, 9.953, 6.052], [1.001, 10.076, 11.87], [1.967, 6.184, 13.496], [10.303, 7.266, 7.216], [7.527, 1.635, 11.116], [10.142, 0.188, 8.147], [4.367, 7.405, 7.521], [8.1, 2.948, 10.36], [7.586, 9.566, 8.433], [0.325, 8.695, 6.562], [10.347, 1.604, 8.914], [0.586, 2.57, 6.288], [8.9, 3.738, 11.514], [6.732, 8.081, 6.428], [9.5, 9.298, 10.444], [4.676, 7.974, 10.104], [8.712, 9.416, 21.707], [5.213, 6.693, 21.906], [1.714, 8.168, 23.292], [5.15, 7.874, 18.084], [3.455, 1.772, 23.716], [10.46, 0.331, 22.186], [5.206, 4.164, 21.709], [10.46, 5.58, 22.192], [7.792, 8.433, 17.684], [5.215, 8.167, 23.296], [3.5, 5.288, 20.033], [1.732, 2.801, 17.67], [6.961, 0.329, 22.193], [3.399, 8.113, 19.914], [6.959, 1.769, 23.721], [6.99, 5.277, 20.033], [10.463, 9.463, 23.659], [1.711, 6.693, 21.904], [7.83, 8.267, 14.79], [8.705, 4.037, 19.517], [1.709, 1.444, 21.9], [8.549, 0.539, 18.284], [8.707, 2.916, 23.297], [1.67, 9.212, 19.632], [3.496, 0.106, 19.971], [10.141, 8.832, 17.741], [6.889, 1.621, 17.409], [5.322, 5.318, 18.137], [1.707, 2.915, 23.293], [6.966, 9.463, 23.669], [1.738, 0.161, 18.107], [6.952, 2.838, 19.271], [3.462, 7.023, 23.716], [3.066, 0.14, 15.78], [8.989, 3.04, 17.543], [6.883, 6.754, 18.383], [5.183, 4.57, 16.149], [1.328, 9.453, 16.322], [10.459, 1.768, 23.717], [3.461, 5.58, 22.191], [8.712, 6.694, 21.905], [5.227, 3.872, 19.58], [1.654, 3.902, 19.657], [8.71, 1.446, 21.903], [0.05, 6.78, 18.367], [0.041, 7.907, 19.964], [3.465, 9.466, 23.667], [10.464, 7.021, 23.72], [10.442, 2.774, 19.678], [8.618, 9.361, 19.535], [5.218, 9.414, 21.711], [5.211, 1.442, 21.907], [5.301, 0.368, 18.089], [8.714, 8.167, 23.293], [6.96, 5.579, 22.194], [10.41, 5.287, 20.036], [3.419, 2.746, 19.742], [3.46, 0.33, 22.19], [6.95, 4.212, 23.67], [1.717, 9.414, 21.706], [8.745, 5.683, 18.096], [5.207, 2.917, 23.295], [6.994, 7.983, 19.96], [10.456, 0.061, 19.989], [5.288, 9.334, 19.598], [8.701, 4.166, 21.712], [6.964, 7.019, 23.721], [1.707, 4.164, 21.71], [8.72, 9.396, 16.142], [10.452, 4.211, 23.666], [3.456, 4.214, 23.667], [3.407, 5.757, 16.561], [6.889, 5.888, 16.12], [1.869, 4.405, 16.368], [8.549, 4.453, 16.059], [5.921, 7.641, 12.45], [8.869, 3.742, 14.229], [3.505, 1.344, 18.214], [4.748, 2.9, 17.557], [3.53, 6.671, 18.465], [10.41, 0.377, 16.207], [2.238, 8.793, 14.437], [6.121, 7.477, 14.383], [0.97, 7.677, 13.89], [3.099, 4.593, 12.067], [5.056, 5.602, 14.306], [6.789, 3.27, 16.116], [10.383, 1.32, 18.152], [3.276, 3.842, 14.986], [6.947, 10.474, 20.13], [1.912, 7.932, 17.816], [0.026, 8.207, 15.299], [7.442, 0.418, 15.991], [3.531, 5.04, 13.686], [1.628, 5.408, 18.268]]}, "structure_after_r2SCAN": {"cell_angstrom": [10.5, 10.5, 29.0], "elements": "O Si O O Si O O O Si O O O Si Si O O Si O O Si Si Si O O O O O O O Si Si O O Si O Si Si O Si O O O O O O O Si O O Si O Si O Si O Si O O O Si O O O Si O O Si Si O O O O O O Hf O O Hf O Hf O Hf O O Hf O O O O O O Hf O O Hf Hf O O Hf O Hf O O O O O O Hf Hf Hf O Hf O Hf Hf O Hf O O O O Hf O O O Hf Hf O O Hf O O O Hf O O Hf O O O Hf O O O O Zr Zr O O Zr O Zr O O Zr Al O O O Zr O O O O O Al O", "tags": "11101001111001111000000001101101110011010000100011111010011010010000101122212222121121212211212111112211211111222112112211221221122212111222122111111111111111111111111", "positions_angstrom": [[1.322, 8.031, 9.924], [0.358, 8.695, 11.086], [5.899, 6.066, 9.202], [5.727, 4.44, 7.367], [3.603, 9.626, 14.257], [9.86, 3.636, 5.967], [4.069, 10.345, 7.706], [7.387, 7.824, 10.31], [0.816, 1.092, 11.829], [6.913, 3.861, 9.742], [4.867, 8.748, 14.701], [3.89, 1.062, 5.363], [5.192, 7.603, 6.151], [6.094, 1.012, 10.805], [0.608, 4.068, 12.723], [3.116, 6.024, 9.312], [1.575, 6.51, 9.376], [2.062, 2.992, 5.716], [9.553, 6.292, 6.125], [6.739, 4.906, 8.524], [4.602, 10.347, 6.16], [10.162, 10.208, 6.593], [0.714, 2.523, 7.903], [4.682, 3.587, 5.279], [3.867, 2.398, 7.622], [0.043, 5.114, 15.72], [2.242, 1.727, 12.254], [0.279, 1.008, 5.796], [8.907, 2.318, 9.027], [8.449, 8.603, 9.407], [3.622, 2.554, 6.002], [0.962, 5.52, 10.526], [4.999, 1.749, 11.772], [5.976, 8.336, 10.938], [6.201, 0.14, 6.328], [4.479, 6.776, 8.995], [1.617, 5.019, 11.917], [0.547, 1.545, 10.319], [4.22, 1.172, 8.648], [3.354, 0.841, 10.041], [7.399, 4.626, 5.391], [4.439, 8.884, 5.453], [8.222, 4.952, 7.838], [5.248, 6.187, 5.356], [5.72, 1.327, 9.242], [1.017, 6.368, 7.832], [5.783, 4.693, 5.774], [9.318, 7.638, 8.461], [10.129, 1.691, 12.75], [9.705, 3.273, 12.702], [3.753, 10.254, 12.765], [3.569, 0.993, 11.697], [0.138, 7.613, 12.234], [8.778, 4.847, 6.291], [6.1, 9.942, 11.114], [7.301, 9.563, 6.83], [8.658, 9.953, 6.052], [1.008, 9.993, 11.83], [2.046, 6.024, 13.266], [10.303, 7.266, 7.216], [7.519, 1.658, 11.114], [10.142, 0.188, 8.147], [4.367, 7.405, 7.521], [8.089, 2.916, 10.274], [7.586, 9.566, 8.433], [0.325, 8.695, 6.562], [10.347, 1.604, 8.914], [0.586, 2.57, 6.288], [9.015, 3.708, 11.314], [6.732, 8.081, 6.428], [9.5, 9.288, 10.426], [4.668, 8.034, 10.023], [8.687, 9.29, 21.267], [5.187, 6.567, 21.466], [1.688, 8.041, 22.852], [5.132, 7.744, 17.676], [3.429, 1.645, 23.276], [10.434, 0.205, 21.746], [5.18, 4.037, 21.27], [10.434, 5.454, 21.753], [7.782, 8.315, 17.278], [5.189, 8.04, 22.857], [3.467, 5.153, 19.608], [1.698, 2.72, 17.219], [6.935, 0.203, 21.753], [3.365, 7.987, 19.492], [6.933, 1.643, 23.281], [6.968, 5.154, 19.61], [10.437, 9.336, 23.219], [1.685, 6.566, 21.464], [7.864, 8.201, 14.41], [8.697, 3.918, 19.116], [1.684, 1.317, 21.46], [8.514, 0.427, 17.83], [8.681, 2.79, 22.857], [1.618, 9.086, 19.216], [3.479, -0.018, 19.525], [10.12, 8.79, 17.4], [6.83, 1.497, 17.004], [5.275, 5.181, 17.746], [1.682, 2.789, 22.853], [6.94, 9.336, 23.229], [1.676, 0.073, 17.736], [6.942, 2.725, 18.848], [3.437, 6.897, 23.276], [3.077, 0.033, 15.535], [9.037, 2.968, 17.172], [6.85, 6.628, 17.992], [5.162, 4.41, 15.782], [1.286, 9.357, 15.991], [10.434, 1.642, 23.277], [3.435, 5.454, 21.751], [8.686, 6.567, 21.465], [5.195, 3.723, 19.165], [1.644, 3.774, 19.215], [8.684, 1.32, 21.464], [0.033, 6.657, 17.923], [0.021, 7.761, 19.543], [3.439, 9.339, 23.228], [10.438, 6.894, 23.28], [10.438, 2.647, 19.297], [8.592, 9.248, 19.108], [5.192, 9.287, 21.271], [5.185, 1.316, 21.467], [5.269, 0.222, 17.649], [8.688, 8.04, 22.854], [6.934, 5.452, 21.754], [10.4, 5.165, 19.585], [3.391, 2.615, 19.285], [3.434, 0.203, 21.75], [6.925, 4.085, 23.231], [1.691, 9.288, 21.266], [8.718, 5.587, 17.704], [5.181, 2.791, 22.856], [6.973, 7.874, 19.55], [10.406, -0.056, 19.578], [5.257, 9.214, 19.165], [8.676, 4.039, 21.273], [6.939, 6.893, 23.282], [1.682, 4.038, 21.27], [8.691, 9.349, 15.773], [10.427, 4.085, 23.227], [3.43, 4.088, 23.228], [3.39, 5.673, 16.13], [6.862, 5.834, 15.806], [1.848, 4.333, 15.924], [8.531, 4.417, 15.763], [5.817, 7.555, 12.315], [8.833, 3.706, 13.957], [3.475, 1.189, 17.746], [4.757, 2.736, 17.138], [3.502, 6.55, 18.055], [10.382, 0.283, 15.795], [2.282, 8.631, 14.213], [6.154, 7.343, 14.215], [1.023, 7.487, 13.698], [3.102, 4.425, 11.764], [5.156, 5.42, 13.946], [6.813, 3.203, 15.785], [10.342, 1.23, 17.752], [3.362, 3.693, 14.644], [6.912, 10.373, 19.68], [1.875, 7.826, 17.42], [0.035, 8.032, 15.051], [7.382, 0.342, 15.558], [3.635, 4.882, 13.342], [1.624, 5.298, 17.838]]}, "run_times": ["melt and quench of 2 cells with the learned potential PET-MAD, 64 runs (167 atoms): 2,811 to 7,148 s each on 4 vCPUs (AMD EPYC, Intel Xeon).", "r²SCAN relaxation, 128 runs (167 atoms): 130 to 963 s each on 16 vCPUs (AMD EPYC, Intel Xeon).", "HSE06 single point, 4 runs (167 atoms): 444 to 1,041 s each on 16 vCPUs (AMD EPYC, Intel Xeon)."]}